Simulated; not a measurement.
{"formula": "Si2Te3", "space_group": "P-31m", "property": "phonon spectrum", "method": {"name": "harmonic phonons by finite displacements in r²SCAN+rVV10", "program": "The DFT code for the forces and phonopy 4.13 for the interpolation, with our own scripts for the force constants and sums", "known_error": "In our tests on crystals that r²SCAN makes metals without moments, the entropy at 298 K was typically 2% from the measured one and at worst 13% too low (13 crystals), the highest optical frequency at Γ, without any longitudinal shift, typically 4% and at worst 14% (14), and the zone's boundary wasn't tested."}, "notes": ["The force constants are from frozen waves at 4 distinct wavevectors, on a superlattice that is at least 13 Å across. The softest waves were calculated again with more k-points.", "The electrons are smeared by 0.15 eV, which weakens any anomaly that comes from the Fermi surface.", "The sums over the modes are given whether or not the crystal survives to each temperature, and leave out anharmonicity, thermal expansion and the electrons' part.", "The k-points can move a metal's low modes far: in our tests a denser mesh raised one by half in one metal, and made a large imaginary one real in another.", "An instability that the Fermi surface causes between the calculated wavevectors could be missed, as could a weak one to a uniform strain.", "The Debye temperature is that of a Debye spectrum with the same mean frequency, and can lie far from the usual one, which rests on the sound waves.", "The dispersion's lines are in the reciprocal axes of the conventional cell, and run from Γ up to the wave that doubles the primitive cell. A point with * is interpolated, which is least sure for the lowest branches, and can make a real mode imaginary.", "The values leave out spin–orbit coupling."], "values": {"has_imaginary_modes": false, "highest_frequency_cm-1": 492, "optical_frequencies_at_gamma_cm-1": [70, 71, 79, 79, 80, 80, 85, 86, 86, 107, 107, 111, 113, 113, 127, 144, 189, 189, 198, 212, 212, 307, 358, 358, 358, 358, 492], "frequencies_at_zone_boundary_cm-1": {"A": [18, 18, 40, 64, 73, 78, 78, 86, 86, 88, 88, 90, 104, 104, 107, 108, 108, 132, 141, 194, 194, 203, 222, 222, 317, 357, 357, 359, 359, 492], "M": [43, 50, 61, 67, 68, 72, 76, 78, 81, 88, 90, 93, 96, 99, 102, 104, 112, 145, 168, 174, 190, 200, 218, 235, 254, 353, 358, 360, 362, 492], "L": [49, 55, 58, 64, 67, 67, 70, 77, 84, 87, 92, 93, 99, 100, 100, 104, 114, 145, 165, 177, 184, 206, 213, 222, 258, 352, 358, 361, 362, 492]}, "dispersion_cm-1": {"(ζ, 0, 0)": {"ζ = 0": [0, 0, 0, 70, 71, 79, 79, 80, 80, 85, 86, 86, 107, 107, 111, 113, 113, 127, 144, 189, 189, 198, 212, 212, 307, 358, 358, 358, 358, 492], "ζ = 1/4*": [16, 34, 53, 64, 70, 74, 79, 82, 83, 87, 91, 92, 96, 100, 102, 109, 112, 144, 149, 181, 190, 195, 223, 234, 271, 355, 358, 359, 362, 492], "ζ = 1/2": [43, 50, 61, 67, 68, 72, 76, 78, 81, 88, 90, 93, 96, 99, 102, 104, 112, 145, 168, 174, 190, 200, 218, 235, 254, 353, 358, 360, 362, 492]}, "(ζ, ζ, 0)": {"ζ = 0": [0, 0, 0, 70, 71, 79, 79, 80, 80, 85, 86, 86, 107, 107, 111, 113, 113, 127, 144, 189, 189, 198, 212, 212, 307, 358, 358, 358, 358, 492], "ζ = 1/3*": [48, 48, 55, 64, 64, 71, 78, 78, 87, 87, 91, 94, 96, 96, 104, 104, 117, 146, 170, 173, 173, 211, 219, 219, 267, 356, 356, 360, 360, 492], "ζ = 1/2": [43, 50, 61, 67, 68, 72, 76, 78, 81, 88, 90, 93, 96, 99, 102, 104, 112, 145, 168, 174, 190, 200, 218, 235, 254, 353, 358, 360, 362, 492]}, "(0, 0, ζ)": {"ζ = 0": [0, 0, 0, 70, 71, 79, 79, 80, 80, 85, 86, 86, 107, 107, 111, 113, 113, 127, 144, 189, 189, 198, 212, 212, 307, 358, 358, 358, 358, 492], "ζ = 1/4*": [13, 13, 28, 66, 73, 78, 78, 83, 83, 87, 87, 88, 106, 106, 109, 110, 110, 130, 143, 191, 191, 201, 217, 217, 312, 357, 357, 358, 358, 492], "ζ = 1/2": [18, 18, 40, 64, 73, 78, 78, 86, 86, 88, 88, 90, 104, 104, 107, 108, 108, 132, 141, 194, 194, 203, 222, 222, 317, 357, 357, 359, 359, 492]}}, "density_of_states": {"bin_width_cm-1": 25, "percent_of_modes": [1, 5, 13, 26, 11, 4, 3, 7, 6, 3, 3, 1, 0, 0, 13, 0, 0, 0, 0, 3]}, "mean_frequency_cm-1": 162, "mean_frequency_by_element_cm-1": {"Si": 261, "Te": 97}, "debye_temperature_of_the_mean_frequency_K": 312, "widest_gap_cm-1": 128, "branch_groups": [{"branches": 17, "range_cm-1": [0, 119], "kinetic_energy_percent": {"Te": 92}}, {"branches": 7, "range_cm-1": [127, 241], "kinetic_energy_percent": {"Si": 75, "Te": 25}}, {"branches": 1, "range_cm-1": [253, 317], "kinetic_energy_percent": {"Si": 86, "Te": 14}}, {"branches": 4, "range_cm-1": [352, 363], "kinetic_energy_percent": {"Si": 90, "Te": 10}}, {"branches": 1, "range_cm-1": [491, 492], "kinetic_energy_percent": {"Si": 99}}], "zero_point_energy_meV_per_atom": 30.2, "vibrational_free_energy_meV_per_atom": {"50 K": 29, "100 K": 23, "200 K": 0, "298 K": -34, "600 K": -182, "1000 K": -437}, "vibrational_entropy_J_per_K_mol_atoms": {"50 K": 6.1, "100 K": 15.5, "200 K": 28.9, "298 K": 37.9, "600 K": 54.7, "1000 K": 67.2}, "isochoric_heat_capacity_J_per_K_mol_atoms": {"50 K": 10.1, "100 K": 16.7, "200 K": 21.6, "298 K": 23.2, "600 K": 24.5, "1000 K": 24.8}, "isochoric_specific_heat_at_298_K_J_per_g_K": 0.265, "mean_on_site_force_constant_N_per_m": {"Si": 135, "Te": 93}, "rms_displacement_along_one_axis_at_298_K_Å": {"Si": 0.122, "Te": 0.118}, "rms_displacement_along_one_axis_at_0_K_Å": {"Si": 0.056, "Te": 0.042}, "rms_displacement_by_axis_at_298_K_Å": {"Si": {"c": 0.147, "perpendicular to c": 0.107}, "Te": {"c": 0.134, "perpendicular to c": 0.109}}}, "structure": {"cell": {"a": 6.781, "c": 7.106}, "sites": [["Si", "2c", "1/3", "2/3", 0], ["Si", "2e", 0, 0, 0.1609], ["Te", "6k", 0.3569, 0, 0.744]], "relaxed_in": "r²SCAN+rVV10", "starting_structure": "a calculated one from the Alexandria database"}, "ground_state": {"method": "r²SCAN+rVV10", "program": "dft", "energy_above_hull_meV_per_atom": 97, "magnetic_order": "none"}, "notes_on_the_results": {"notes": ["The zone's boundary is listed only where a wave doubles the cell. The softest mode there has 87% of its kinetic energy on Te and 13% on Si, and moves the atoms mostly perpendicular to c.", "The remaining notes are on the crystal's structure and ground state.", "The crystal lies 97 meV per atom above another structure of this formula, one from our own calculations in space group P1."]}, "run_times": {"this_property": ["r²SCAN+rVV10 single point, 36 runs: from 12 s (10 atoms, 648 k-points) to 79 s (20 atoms, 324 k-points) on 16 vCPUs (AMD EPYC), summing to 24 min.", "phonopy, phonon spectrum and thermal properties from given force constants (10 atoms): 1 s on 4 vCPUs (Intel Xeon).", "phonopy, phonon density of states from given force constants (10 atoms): 1 s on 4 vCPUs (Intel Xeon).", "phonopy, phonon dispersion from given force constants (10 atoms): 1 s on 4 vCPUs (Intel Xeon).", "Together these used 6.4 vCPU-hours."]}}